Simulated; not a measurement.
{"material": "ZrO2 with Ce on 6.25% of the cation sites, as a (111) film at -3% biaxial strain", "wanted": "its permittivity, stiffness and piezoelectric constants", "series": ["Fluorite oxides with 2 Ce on cation sites, in a cell of 32 formula units, as a (111) film at -3% strain: the host changes", "ZrO2 with 2 X on cation sites, in a cell of 32 formula units, as a (111) film at -3% strain: the element X changes", "ZrO2 with 2 Ce on cation sites, in a cell of 32 formula units, as a (111) film: the strain changes"], "method": "Plane-wave PAW DFT in our DFT code, at 0 K, in a neutral periodic cell of 32 formula units, Zr30Ce2O64, with a smooth cutoff centred at 570 eV (510 in HSE06). Structures were searched with the learned potential PET-MAD, and relaxed on the forces of r²SCAN+rVV10. The cations are in one fixed quasi-random arrangement. The search for the tetragonal phase leans against forms in which Hf and Zr lose their eighth bond, so such a form can lie lower. The film is a bulk cell with no surfaces, whose plane is held at this strain from the same composition's stress-free polar phase (positive is tensile). It can stretch and shear out of that plane. The other phases are clamped to that plane, each in the lowest of the orientations that fit it best. One that wasn't found may last in an orientation that fits less well. Values in r²SCAN, PBEsol and LDA are each relaxed again in that functional, on its own lattice. Gaps are between the last filled and the first empty level on four k-points that include Γ, after a search for lower electronic states, and HSE06's are on the r²SCAN+rVV10 structures. Optical permittivities and Born charges are by perturbation theory, on k-points that our DFT code refines. The ions' harmonic response, the stiffness and the Berry phases are by finite differences on the k-point (¼, ¼, ¼).", "definitions": "Permittivities are relative and at fixed strain, stiffnesses are at fixed field, and piezoelectric constants are the proper ones. All are those of one domain, with no part from moving walls, hopping defects or a change of phase. Axes 1, 2 and 3 are x, y and z, which lie along or near each cell's a, b and c. In the polar phase a is the long axis, and c points along the polarisation as counted from the fluorite structure. The tetragonal phase has a cell like the fluorite's, and its fourfold axis is that of its largest shift, which is usually a. d33f is along the normal of the film, with the plane across it clamped. A mean is a third of the trace. Stiffnesses are the slopes of the stress in the strained state, and C13 is that of σ3. The effective polar frequency is that at which one vibration with all the Born charges' strength would give the ions' part of the permittivity. The shifts are means along axis 3, for a field or a strain along it, and linearity is tested only there. Coordinations are Hoppe's effective ones.", "known_errors": ["Mean errors of r²SCAN+rVV10 against measurements at room temperature, with marks that were set beforehand: monoclinic and polar fluorites' static permittivity, 17% on 4 values (mark 25%); bulk yttria-stabilised zirconia's static permittivity, 21% on 4 values (mark 20%) and 44% on 1 change with doping, which misses; doped tetragonal and cubic films' static permittivity, 41% on 6 values (mark 25%), which misses; yttria-stabilised zirconia's optical permittivity, 9% on 1 value (mark 10%).", "For HfO2 and its alloys alone, the sizes were off by these amounts: static permittivity −31 to +145% (8 values).", "For ZrO2 and its alloys alone, the sizes were off by these amounts: static permittivity −11 to +27% (6 values); optical permittivity +9% (1 value).", "Laboratories differ by up to about half on these permittivities. Stiffnesses, piezoelectric constants, strained films and uncompensated vacancies weren't checked against measurements.", "Against denser k-meshes, in one or two doped cells, the semilocal permittivities, stiffnesses and e33 moved by 0.2% at most, and the shears' e by under 2%, but the one k-point splits tetragonal HfO2's two equal principal values by up to 6%.", "In 16 polar cells VASP, along our DFT code's patterns of shifts, differed on average by 2.9% in the ions' part of ε33, 3.7% in e33 and 0.6% in C33.", "In 3 doped hafnias, the standard deviation between two or three quasi-random arrangements was 0 to 2% in the monoclinic phase's mean static permittivity, 1 to 5% in the polar one's, 18 to 39% in the tetragonal one's and 7 to 43% in e33.", "In 5 doped zirconias, the standard deviation between two or three quasi-random arrangements was 0 to 1% in the monoclinic phase's mean static permittivity, 1 to 10% in the polar one's, 2 to 7% in the tetragonal one's and 3 to 32% in e33."], "doubts": ["Some of these results are doubtful; see the notes after them."], "phases": {"polar orthorhombic (Pca2₁)": {"mean_static_permittivity": {"r²SCAN+rVV10": 25.8, "r²SCAN": 26.8, "PBEsol": 27.5, "LDA": 26.1}, "static_permittivity_normal_to_the_film": {"r²SCAN+rVV10": 27.3, "r²SCAN": 28.4, "PBEsol": 28.9, "LDA": 26.9}, "static_permittivity_11_22_33": {"r²SCAN+rVV10": [21.0, 25.7, 30.7], "r²SCAN": [21.5, 26.8, 32.1], "PBEsol": [22.3, 27.8, 32.4], "LDA": [21.1, 26.1, 31.2]}, "mean_optical_permittivity": {"r²SCAN+rVV10": 5.19, "r²SCAN": 5.17, "PBEsol": 5.68, "LDA": 5.66}, "e33_C_per_m2": {"r²SCAN+rVV10": -2.95, "r²SCAN": -2.6, "PBEsol": -2.84, "LDA": -3.39}, "e31_C_per_m2": {"r²SCAN+rVV10": -1.19, "r²SCAN": -1.32, "PBEsol": -1.01, "LDA": -0.75}, "e32_C_per_m2": {"r²SCAN+rVV10": -2.39, "r²SCAN": -2.35, "PBEsol": -2.29, "LDA": -2.34}, "e15_C_per_m2": {"r²SCAN+rVV10": -0.08, "r²SCAN": -0.1, "PBEsol": -0.06, "LDA": 0.01}, "e24_C_per_m2": {"r²SCAN+rVV10": 0.85, "r²SCAN": 0.9, "PBEsol": 0.94, "LDA": 0.96}, "d33f_pm_per_V": {"r²SCAN+rVV10": -6.5, "r²SCAN": -7.49, "PBEsol": -6.69, "LDA": -6.24}, "C11_C22_C33_GPa": {"r²SCAN+rVV10": [422, 398, 363], "r²SCAN": [404, 400, 382], "PBEsol": [406, 388, 359], "LDA": [438, 405, 356]}, "C23_C13_C12_GPa": {"r²SCAN+rVV10": [134, 143, 184], "r²SCAN": [138, 138, 173], "PBEsol": [135, 145, 181], "LDA": [140, 163, 201]}, "C44_C55_C66_GPa": {"r²SCAN+rVV10": [86, 92, 128], "r²SCAN": [82, 83, 121], "PBEsol": [78, 83, 120], "LDA": [82, 92, 130]}, "gap_eV": {"r²SCAN+rVV10": 2.49, "r²SCAN": 2.44, "PBEsol": 2.19, "LDA": 2.26, "HSE06": 4.11}, "lattice_constants_A": {"r²SCAN+rVV10": [5.213, 5.043, 5.074], "r²SCAN": [5.229, 5.055, 5.091], "PBEsol": [5.199, 5.034, 5.065], "LDA": [5.155, 5.0, 5.025]}, "what_explains_them_in_r²SCAN+rVV10": {"angles_deg": [87.5, 87.8, 87.9], "volume_per_cation_site_A3": 33.27, "density_g_per_cm3": 6.302, "by_element": {"Ce": {"coordination": 6.8, "bond_A": 2.249, "bader_charge_e": 2.41, "mean_born_charge_e": 5.59, "shift_against_O_pm_per_MV_per_cm": 1.3, "shift_against_O_pm_per_percent_of_strain": -2.43}, "Zr": {"coordination": 6.7, "bond_A": 2.126, "bader_charge_e": 2.68, "mean_born_charge_e": 5.41, "shift_against_O_pm_per_MV_per_cm": 1.05, "shift_against_O_pm_per_percent_of_strain": -1.84}, "O": {"coordination": 3.4, "bond_A": 2.131, "bader_charge_e": -1.33, "mean_born_charge_e": -2.71}}, "mean_stress_in_the_plane_GPa": -12.4, "anions'_mean_polar_shift_A": 0.289, "effective_polar_frequency_per_cm": 306, "ions'_part_of_the_permittivity_33": {"linear": 25.6, "between fields of ±1 MV/cm": 25.6}, "with_the_ions_clamped": {"e33_C_per_m2": 0.67, "C33_GPa": 452}, "ions'_part_of_e33_C_per_m2": {"linear": -3.62, "between strains of ±0.5%": -3.62}}}, "tetragonal (P4₂/nmc)": {"orientation": "It has its fourfold axis at about 55° to the film's normal.", "mean_static_permittivity": {"r²SCAN+rVV10": 27.3, "r²SCAN": 26.1, "PBEsol": 28.8, "LDA": 29.0}, "static_permittivity_normal_to_the_film": {"r²SCAN+rVV10": 24.0, "r²SCAN": 19.2, "PBEsol": 25.3, "LDA": 30.2}, "static_permittivity's_principal_values": {"r²SCAN+rVV10": [16.9, 27.7, 37.3], "r²SCAN": [16.2, 22.6, 39.6], "PBEsol": [17.7, 29.2, 39.6], "LDA": [18.8, 32.8, 35.3]}, "mean_optical_permittivity": {"r²SCAN+rVV10": 5.05, "r²SCAN": 4.99, "PBEsol": 5.5, "LDA": 5.6}, "gap_eV": {"r²SCAN+rVV10": 2.63, "r²SCAN": 2.6, "PBEsol": 2.34, "LDA": 2.44, "HSE06": 4.16}, "lattice_constants_A": {"r²SCAN+rVV10": [5.156, 5.31, 5.14], "r²SCAN": [5.18, 5.368, 5.167], "PBEsol": [5.151, 5.309, 5.135], "LDA": [5.087, 5.179, 5.067]}, "share_of_Hf_and_Zr_with_eight_bonds_of_those_that_vacancies_allow": {"r²SCAN+rVV10": 0.27, "r²SCAN": 0.13, "PBEsol": 0.27, "LDA": 0.53}, "what_explains_them_in_r²SCAN+rVV10": {"angles_deg": [84.0, 87.7, 85.7], "volume_per_cation_site_A3": 34.87, "density_g_per_cm3": 6.013, "by_element": {"Ce": {"coordination": 7.3, "bond_A": 2.295, "bader_charge_e": 2.42, "mean_born_charge_e": 5.44, "shift_against_O_pm_per_MV_per_cm": 1.0}, "Zr": {"coordination": 6.2, "bond_A": 2.133, "bader_charge_e": 2.68, "mean_born_charge_e": 5.3, "shift_against_O_pm_per_MV_per_cm": 1.23}, "O": {"coordination": 3.2, "bond_A": 2.143, "bader_charge_e": -1.33, "mean_born_charge_e": -2.65}}, "mean_stress_in_the_plane_GPa": 0.1, "anions'_mean_tetragonal_shift_along_a_b_c_A": [0.0, 0.32, 0.02], "effective_polar_frequency_per_cm": 281, "ions'_part_of_the_permittivity_33": {"linear": 29.1, "between fields of ±1 MV/cm": 29.4}}}, "monoclinic (P2₁/c)": {"orientation": "It has its long axis (when stress-free) at about 55° to the film's normal, its twofold axis at about 55° to the film's normal and the normal within its acute angle.", "mean_static_permittivity": {"r²SCAN+rVV10": 21.4, "LDA": 21.1}, "static_permittivity_normal_to_the_film": {"r²SCAN+rVV10": 23.0, "LDA": 22.5}, "static_permittivity's_principal_values": {"r²SCAN+rVV10": [17.0, 21.7, 25.5], "LDA": [17.0, 21.3, 24.9]}, "mean_optical_permittivity": {"r²SCAN+rVV10": 5.08, "LDA": 5.54}, "gap_eV": {"r²SCAN+rVV10": 2.5, "LDA": 2.28, "HSE06": 4.11}, "lattice_constants_A": {"r²SCAN+rVV10": [5.127, 5.148, 5.267], "LDA": [5.074, 5.105, 5.2]}, "no_value": {"r²SCAN": "It relaxed to a structure nearer to the tetragonal phase. It ended 0.17 Å rms from the pure tetragonal phase, with 0 atoms over 0.7 Å from its sites, and 10% of the way to the monoclinic phase.", "PBEsol": "It relaxed to a structure nearer to the tetragonal phase. It ended 0.19 Å rms from the pure tetragonal phase, with 0 atoms over 0.7 Å from its sites, and 8% of the way to the monoclinic phase."}, "what_explains_them_in_r²SCAN+rVV10": {"angles_deg": [84.4, 86.7, 87.7], "volume_per_cation_site_A3": 34.51, "density_g_per_cm3": 6.076, "by_element": {"Ce": {"coordination": 6.5, "bond_A": 2.239, "bader_charge_e": 2.4, "mean_born_charge_e": 5.59, "shift_against_O_pm_per_MV_per_cm": 0.79}, "Zr": {"coordination": 6.6, "bond_A": 2.128, "bader_charge_e": 2.68, "mean_born_charge_e": 5.36, "shift_against_O_pm_per_MV_per_cm": 0.55}, "O": {"coordination": 3.3, "bond_A": 2.133, "bader_charge_e": -1.33, "mean_born_charge_e": -2.69}}, "mean_stress_in_the_plane_GPa": -7.3, "effective_polar_frequency_per_cm": 340, "ions'_part_of_the_permittivity_33": {"linear": 13.6, "between fields of ±1 MV/cm": 13.6}}}}, "changes": {"from": "ZrO2 with Ce on 6.25% of the cation sites, as a (111) film at 0% biaxial strain", "the polar phase's static permittivity normal to the film": {"r²SCAN+rVV10": 0.8, "r²SCAN": 0.9, "PBEsol": 0.9, "LDA": 0.8, "methods_agree_on_the_sign": "yes"}, "the polar phase's e33, in C/m²": {"r²SCAN+rVV10": -1.23, "r²SCAN": -1.08, "PBEsol": -1.23, "LDA": -1.55, "methods_agree_on_the_sign": "yes"}, "the polar phase's d33 with its plane clamped, in pm/V": {"r²SCAN+rVV10": -3.6, "r²SCAN": -4.35, "PBEsol": -4.01, "LDA": -3.96, "methods_agree_on_the_sign": "yes"}, "the tetragonal phase's static permittivity normal to the film, with its fourfold axis at about 55° to the film's normal": {"r²SCAN+rVV10": -24.3, "r²SCAN": -36.8, "PBEsol": -24.8, "LDA": -9.0, "methods_agree_on_the_sign": "yes"}}, "r²SCAN+rVV10_structure_of_the_polar_phase": {"cell_A": [[10.422, 0.213, 0.231], [0.162, 10.083, 0.231], [0.162, 0.213, 10.144]], "fractional_positions": {"Ce": "0.9921 0.0026 0.9915; 0.7578 0.4950 0.7436", "Zr": "0.9861 0.9926 0.4998; 0.0164 0.7557 0.7507; 0.0161 0.7570 0.2502; 0.9865 0.4921 0.0014; 0.9894 0.4934 0.4950; 0.0160 0.2598 0.7488; 0.0162 0.2596 0.2561; 0.7613 0.9875 0.7459; 0.7656 0.9877 0.2507; 0.7344 0.7629 0.0049; 0.7332 0.7618 0.4987; 0.7647 0.4897 0.2485; 0.7315 0.2609 0.0010; 0.7328 0.2550 0.4961; 0.4849 0.9945 0.0016; 0.4841 0.9920 0.4998; 0.5143 0.7595 0.7551; 0.5156 0.7579 0.2522; 0.4863 0.4945 0.0017; 0.4860 0.4912 0.4997; 0.5137 0.2538 0.7523; 0.5156 0.2568 0.2520; 0.2644 0.9873 0.7499; 0.2642 0.9885 0.2501; 0.2358 0.7553 0.0001; 0.2334 0.7582 0.5007; 0.2651 0.4876 0.7491; 0.2657 0.4892 0.2516; 0.2351 0.2629 0.0043; 0.2352 0.2572 0.4998", "O": "0.8665 0.8527 0.8721; 0.8821 0.8495 0.6228; 0.8704 0.8532 0.3754; 0.8781 0.8487 0.1274; 0.9378 0.5868 0.8187; 0.8228 0.5909 0.5525; 0.9368 0.5833 0.3082; 0.8144 0.5867 0.0651; 0.8738 0.3448 0.8785; 0.8847 0.3509 0.6187; 0.8678 0.3551 0.3753; 0.8828 0.3537 0.1263; 0.9280 0.0857 0.7941; 0.8113 0.0820 0.5601; 0.9335 0.0867 0.3150; 0.8115 0.0913 0.0720; 0.6155 0.8966 0.8752; 0.6301 0.8911 0.6250; 0.6170 0.8924 0.3744; 0.6315 0.8969 0.1267; 0.6822 0.6687 0.8292; 0.5733 0.6496 0.5799; 0.6847 0.6601 0.3206; 0.5649 0.6600 0.0720; 0.6096 0.3857 0.8772; 0.6276 0.3834 0.6192; 0.6171 0.3924 0.3714; 0.6327 0.3950 0.1247; 0.6826 0.1573 0.8202; 0.5634 0.1539 0.5694; 0.6834 0.1586 0.3191; 0.5623 0.1604 0.0696; 0.3691 0.8543 0.8765; 0.3825 0.8503 0.6243; 0.3682 0.8535 0.3758; 0.3847 0.8534 0.1245; 0.4346 0.5865 0.8189; 0.3189 0.5882 0.5692; 0.4333 0.5875 0.3181; 0.3170 0.5874 0.0717; 0.3669 0.3532 0.8744; 0.3822 0.3508 0.6235; 0.3698 0.3540 0.3757; 0.3830 0.3530 0.1248; 0.4273 0.0868 0.8171; 0.3148 0.0870 0.5716; 0.4323 0.0866 0.3175; 0.3141 0.0885 0.0700; 0.1224 0.8831 0.8678; 0.1328 0.8937 0.6229; 0.1167 0.8918 0.3732; 0.1394 0.8876 0.1269; 0.1868 0.6554 0.8202; 0.0672 0.6568 0.5708; 0.1832 0.6564 0.3242; 0.0646 0.6608 0.0663; 0.1188 0.3909 0.8739; 0.1345 0.3920 0.6245; 0.1198 0.3912 0.3738; 0.1342 0.3993 0.1266; 0.1717 0.1472 0.8342; 0.0651 0.1599 0.5659; 0.1856 0.1582 0.3229; 0.0690 0.1701 0.0801"}}, "notes_on_the_results": {"doubts": ["In every method the tetragonal cell has distorted with the cell's own period, and only 13 to 53% of the Hf and Zr that could have eight bonds keep them. That can halve its permittivity."]}, "run_times": ["one phase's search with PET-MAD, and its r²SCAN+rVV10 relaxations in our DFT code, 6 runs (96 atoms): 202 to 366 s each on 4 vCPUs (AMD EPYC).", "one phase's r²SCAN+rVV10 relaxations in our DFT code as a clamped film, with starts and steps from PET-MAD, 3 runs (96 atoms): 225 to 375 s each on 8 vCPUs (AMD EPYC, Intel Xeon).", "r²SCAN+rVV10 relaxations and responses to fields and strains, for 3 phases, in our DFT code (96 atoms): 2,942 s on 16 vCPUs (AMD EPYC).", "the phases relaxed again in r²SCAN, in our DFT code, with steps from PET-MAD (96 atoms): 646 s on 8 vCPUs (Intel Xeon).", "r²SCAN relaxations and responses to fields and strains, for 2 phases, in our DFT code (96 atoms): 2,419 s on 16 vCPUs (AMD EPYC 9755).", "the phases relaxed again in PBEsol, in our DFT code, with steps from PET-MAD (96 atoms): 194 s on 8 vCPUs (AMD EPYC).", "PBEsol relaxations and responses to fields and strains, for 2 phases, in our DFT code (96 atoms): 833 s on 16 vCPUs (AMD EPYC).", "the phases relaxed again in LDA, in our DFT code, with steps from PET-MAD (96 atoms): 173 s on 8 vCPUs (AMD EPYC).", "LDA relaxations and responses to fields and strains, for 3 phases, in our DFT code (96 atoms): 1,046 s on 16 vCPUs (AMD EPYC).", "HSE06 single points in our DFT code, with a search for lower electronic states (96 atoms): 2,909 s on 16 vCPUs (Intel Xeon)."]}